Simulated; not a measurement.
{"series": "Knocking Cu, kicked with one shared ligand, off bare Cu(111), along the normal, after a modification (4 in the cell, or 6.1 per nm²)", "what_changes": "the modifier, and with it the site", "about": "These values are gathered from the members' own records, and the series may have further members that aren't given here. A pair of members is compared in the methods that have both. The methods disagree on it if two put it in opposite orders, each by more than any stated margin, and it's otherwise too close to tell if one is within that margin. Signs are counted likewise. A percentage is null where the mean size is within the margin. Agreement between methods doesn't show that they're right.", "quantities": [{"quantity": "the least kick that takes it off, in eV", "methods_and_checks": ["Molecular dynamics in r²SCAN in VASP, on few k-points, with each threshold found to within 3%. Where surfaces are compared, each has one site, chosen for its few bonds to the host, and beside a foreign atom if any is. It needn't be the easiest site. A group's atoms all get the same velocity, and the threshold for a recoil of just one of them could be quite different. A sample was searched again in other functionals. Three thresholds in r²SCAN were checked against electron-beam damage. A threshold's largest part is the energy to free an atom, which was checked by 24 elements' cohesive energies, without zero-point or spin–orbit terms. In r²SCAN those are a mean of 0.36 eV (6%) off, and the differences between elements 0.51 eV (25%), of which 94% have the right sign. The three thresholds meet the marks that were set beforehand, but those differences miss theirs, of 20%, so a comparison between elemental solids is rough."], "members": [{"member": "added Br: CuBr from atom 30, with 11 bonds to Cu", "r²SCAN": 6.07}, {"member": "added Cl: CuCl from atom 48, with 11 bonds to Cu", "r²SCAN": 4.87}, {"member": "added F: CuF from atom 48, with 11 bonds to Cu", "note": "Its own record lists doubts.", "r²SCAN": 5.29}, {"member": "added H: CuH from atom 48, with 12 bonds to Cu and H", "note": "Cu leaves. It probably has to squeeze past another atom.", "r²SCAN": 5.22}, {"member": "added I: CuI from atom 48, with 11 bonds to Cu", "r²SCAN": 5.85}, {"member": "added N: CuN from atom 57, with 9 bonds to Cu and N", "note": "Cu leaves.", "r²SCAN": 8.23}, {"member": "added O: CuO from atom 49, with 11 bonds to Cu", "note": "After a weaker kick it comes back while moving fast sideways, and might then bounce off.", "r²SCAN": 7.61}]}, {"quantity": "the frozen removal energy, in eV", "methods_and_checks": ["In VASP, on few k-points. The energy to take the kicked atoms far away with every atom frozen, theirs and the slab's, as single points on the r²SCAN structure. The slab and the free atoms are each neutral, and each the lowest that a few starting spins led to. The other methods start from r²SCAN's electronic states, and only rVV10 has long-range dispersion. Nothing relaxes, so it's more than a desorption energy. It can't be measured."], "members": [{"member": "added Br: CuBr from atom 30, with 11 bonds to Cu", "r²SCAN": 4.74, "r²SCAN+rVV10": 5.24, "PBEsol": 4.97, "RPBE": 3.04}, {"member": "added Cl: CuCl from atom 48, with 11 bonds to Cu", "r²SCAN": 4.74, "r²SCAN+rVV10": 5.2, "PBEsol": 4.95, "RPBE": 3.05}, {"member": "added F: CuF from atom 48, with 11 bonds to Cu", "note": "Its own record lists doubts.", "r²SCAN": 4.98, "r²SCAN+rVV10": 5.32, "PBEsol": 5.06, "RPBE": 3.31}, {"member": "added H: CuH from atom 48, with 12 bonds to Cu and H", "r²SCAN": 5.01, "r²SCAN+rVV10": 5.3, "PBEsol": 5.21, "RPBE": 3.58}, {"member": "added I: CuI from atom 48, with 11 bonds to Cu", "r²SCAN": 4.64, "r²SCAN+rVV10": 5.23, "PBEsol": 4.95, "RPBE": 2.88}, {"member": "added N: CuN from atom 57, with 9 bonds to Cu and N", "r²SCAN": 7.35, "r²SCAN+rVV10": 7.68, "PBEsol": 7.8, "RPBE": 5.66}, {"member": "added O: CuO from atom 49, with 11 bonds to Cu", "r²SCAN": 6.01, "r²SCAN+rVV10": 6.38, "PBEsol": 6.39, "RPBE": 4.38}], "agreement": {"margin": 0.1, "all methods": {"on_each_member's_sign": {"agree": 7, "disagree": 0}, "on_each_pair's_order": {"agree": 12, "disagree": 0, "too_close_to_tell": 9}}, "r²SCAN+rVV10 against r²SCAN": {"on_each_member's_sign": {"agree": 7, "disagree": 0}, "on_each_pair's_order": {"agree": 12, "disagree": 0, "too_close_to_tell": 9}, "mean_difference": 0.411, "mean_absolute_difference_as_percent_of_the_mean_size": 7.7, "mean_absolute_difference_in_changes_between_members_as_percent_of_their_mean_size": 12.4}, "PBEsol against r²SCAN": {"on_each_member's_sign": {"agree": 7, "disagree": 0}, "on_each_pair's_order": {"agree": 16, "disagree": 0, "too_close_to_tell": 5}, "mean_difference": 0.266, "mean_absolute_difference_as_percent_of_the_mean_size": 5.0, "mean_absolute_difference_in_changes_between_members_as_percent_of_their_mean_size": 14.4}, "RPBE against r²SCAN": {"on_each_member's_sign": {"agree": 7, "disagree": 0}, "on_each_pair's_order": {"agree": 17, "disagree": 0, "too_close_to_tell": 4}, "mean_difference": -1.65, "mean_absolute_difference_as_percent_of_the_mean_size": 30.9, "mean_absolute_difference_in_changes_between_members_as_percent_of_their_mean_size": 10.5}}}]}